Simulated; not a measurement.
{"step": "Si3H8* → SiH3SiHSiH3* + H*", "covered_by": "Si*, 18 in the cell, or 11.8 a nm²", "face": "TaSi₂(10-12)", "about": "Part of a network of reactions for the thermal atomic layer deposition of TaSi2 on itself. The slab was cut from the crystal at rev-vdW-DF2's lattice (a = 4.800, c = 6.586 Å), and is 7.6 Å thick, with its lowest 52% of atoms held and Si outermost. In rev-vdW-DF2 it had the lowest surface energy of 24 endings of 6 low-index faces that aren't polar, each in its smallest cell, at chemical potentials midway between those of the film's equilibria with its two neighbouring solids. In rev-vdW-DF2's tests of this slab with Cl, CO and an adatom, a finer k-mesh than the energies' moved an energy of adsorption by up to 0.009 eV (0.6%), a wider cell (where the site was the same) by 0.01 eV (0.7%), and more held layers by 0.06 eV (3.8%), where the percentages are of those energies' mean size.", "method": "Plane-wave PAW DFT in our DFT code. rev-vdW-DF2 made the structures and vibrations, from starts that learned potentials proposed, and r²SCAN+rVV10, optB88-vdW and RPBE are single points on those structures. optB88-vdW is close kin to rev-vdW-DF2, so their agreement shows little. RPBE has no dispersion, so it binds large fragments too weakly, to the slab and to each other. A star marks what is adsorbed. Energies are electronic, with no zero-point energy unless they say so. PET-MAD ran with D3 dispersion. The slab is Ta27Si60, with its lowest 45 atoms held, in a cell of 1.53 nm² by 27.5 Å, with a dipole correction. Its k-mesh is 2×2 shifted for structures and 3×3 shifted for energies, which are extrapolated from a Gaussian smearing of 0.2 eV. Each energy had a search for lower electronic states. rev-vdW-DF2's also tested for a magnet, and the other methods have spin only where it found one. In a bond or a structure the slab's atoms are marked (s) and the layer's (l), and z is from the slab's highest atom under the layer alone. Atoms count as bonded within 1.22 times the sum of their covalent radii plus 0.1 Å, and hollows of different stacking aren't told apart. Wavenumbers are with the slab held still, so by the reduced mass the stretch of a bond to one of its atoms is too low, by up to about half where that atom is much the lighter. The layer is held still too, so the stretch of a heavy atom's bond to one of its light atoms can be several times too low. The layer serves as the surface. Its atoms stay near their places in the lowest arrangement found in which all touch the slab, and none of the slab's moves by over about 1.8 Å. Each energy is taken against that layer alone. Whatever the equation names is added to the whole layer. Whether such a layer would form, or last at a process's temperature, isn't tested here. Each reactant and product is at its lowest found, in a cell of its own with the whole layer. But Si3H8* was sought by landing the free molecule, so a lower form may lie behind a barrier. A path may pass through such a form, and the values still count from the given one.", "the_layer_alone_in_rev-vdW-DF2": {"copies_by_their_bonds": {"Si to 1 Si and 1 Ta": 5, "Si to 3 Si and 1 Ta": 4, "Si to 2 Si and 2 Ta": 4, "Si to 1 Si": 2, "Si to 4 Si and 2 Ta": 1, "Si to 1 Si and 2 Ta": 1, "no bond to the slab": 1}, "contacts_of_bonding_length_between_copies": {"Si–Si": 20}, "it_rebuilds_the_face": "It moves atoms of the slab by up to about 1.6 Å."}, "search": "The learned potential PET-MAD began 18 scans and 40 guesses with the bonds half made, and refined the lowest. DFT tried 3 of its lowest paths, and a lower one may exist. Moves between sites are taken to be faster than the step.", "known_errors": ["Against 15 barriers of small molecules on Ru, Rh, Ir and NiAl, derived from measurements (three are those of functionals that match molecular beams, one of them RPBE), the mean absolute error was 0.41 eV (46% of the mean size) in rev-vdW-DF2, 0.50 (55%) in r²SCAN+rVV10, 0.35 (39%) in optB88-vdW and 0.16 (18%) in RPBE. On average rev-vdW-DF2 put the 7 from the gas 0.56 eV (77%) too low, the 5 splittings on the surface 0.29 eV (31%) too low and the 3 recombinations 0.28 eV (22%) too high. In rev-vdW-DF2, 29 differences between them of over 0.2 eV (0.87 on average) were 58% off, and 86% had the right sign. So rev-vdW-DF2 missed our pass mark (0.2 eV and 25%, with differences under 50% off and 85% right in sign). RPBE met it. Trends between faces are barely tested. No measured case had a halogen, a precursor or a large ligand, or was on Mo or a silicide.", "That check is of clean faces. Among spectators only two values were checked, water's binding among O on Ru and CO's barrier to burning among O on Rh (with 0.44 of a layer, against the measured 0.5), and the mean absolute error was 0.18 eV (20% of the mean size) in rev-vdW-DF2, 0.33 (37%) in r²SCAN+rVV10, 0.18 (21%) in optB88-vdW and 0.27 (30%) in RPBE. These are too few for a pass.", "A lower arrangement may exist. A fragment that is no step's reactant has seldom had such a start.", "Of 161 random states and tops on covered faces, a search twice as long from another seed found one lower by over 0.1 eV for 29 (18%), by 1.12 eV at most, and only a higher one for 25. It found one for 1 of the 2 that had none.", "In 14 random cases with no spin in the narrower cells, VASP's r²SCAN+rVV10 gave the saddles' heights over their two ends within 0.008 eV of this program's on average (1.0% of their mean size), and 0.04 eV at worst."], "outcome": "The top is a saddle that was converged on DFT's forces, with a negative curvature along its mode. DFT relaxations from its two sides gave the structures before and after it. Those could stop at 0.05 eV/Å, so either may be a shelf and no true minimum.", "top_above_the_reactants_eV": {"covered": {"rev-vdW-DF2": 0.51, "r²SCAN+rVV10": 0.43, "optB88-vdW": 0.59, "RPBE": 0.56, "range": "0.16 eV, 31% of their mean size (0.16 eV without RPBE)"}, "clean": {"rev-vdW-DF2": 0.31, "r²SCAN+rVV10": 0.29, "optB88-vdW": 0.35, "RPBE": 0.32}}, "top_above_the_free_molecule_eV": {"covered": {"rev-vdW-DF2": -0.16, "r²SCAN+rVV10": -0.18, "optB88-vdW": -0.18, "RPBE": 1.01, "range": "1.19 eV, 311% of their mean size (0.02 eV without RPBE)", "signs": "differ, but only by RPBE's"}, "clean": {"rev-vdW-DF2": -0.84, "r²SCAN+rVV10": -0.94, "optB88-vdW": -0.67, "RPBE": 0.23}}, "top_above_the_products_eV": {"covered": {"rev-vdW-DF2": 1.69, "r²SCAN+rVV10": 1.9, "optB88-vdW": 1.75, "RPBE": 1.98, "range": "0.29 eV, 16% of their mean size (0.21 eV without RPBE)"}, "clean": {"rev-vdW-DF2": 1.11, "r²SCAN+rVV10": 1.18, "optB88-vdW": 1.06, "RPBE": 0.85}}, "reaction_energy_eV": {"covered": {"rev-vdW-DF2": -1.18, "r²SCAN+rVV10": -1.47, "optB88-vdW": -1.17, "RPBE": -1.42, "range": "0.30 eV, 23% of their mean size (0.30 eV without RPBE)", "signs": "agree"}, "clean": {"rev-vdW-DF2": -0.8, "r²SCAN+rVV10": -0.89, "optB88-vdW": -0.71, "RPBE": -0.53}}, "rise_of_the_top_from_the_clean_face_eV": {"rev-vdW-DF2": 0.68, "r²SCAN+rVV10": 0.76, "optB88-vdW": 0.48, "RPBE": 0.78, "range": "0.30 eV, 44% of their mean size (0.28 eV without RPBE)", "signs": "agree"}, "rates": {"about": "By transition-state theory, at kT/h over the highest in free energy of the top and the two sides, with no tunnelling, diffusion or count of equivalent paths. Where two fragments meet, a constant is per site, and is to be multiplied by both coverages. The adsorbate's atoms vibrate harmonically on a rigid slab, with imaginary modes and those under 50 cm⁻¹ raised to that, which understates the entropy of what is loosely bound. They leave out the layer's own vibrations and the entropy of its arrangements.", "°C": [200, 300, 400], "forward": {"rev-vdW-DF2_zero_point_change_to_the_top_eV": -0.07, "rev-vdW-DF2_prefactor_over_the_top_at_300_°C_per_s": "5.5e+11", "log10_rate_constant_per_s": {"rev-vdW-DF2": [7.1, 8.0, 8.5], "r²SCAN+rVV10": [7.9, 8.6, 9.1], "optB88-vdW": [6.3, 7.2, 7.9], "RPBE": [6.6, 7.5, 8.1], "range": [1.6, 1.4, 1.2], "range_without_RPBE": [1.6, 1.4, 1.2]}}, "backward": {"rev-vdW-DF2_zero_point_change_to_the_top_eV": -0.08, "rev-vdW-DF2_prefactor_over_the_top_at_300_°C_per_s": "1.7e+12", "log10_rate_constant_per_s": {"rev-vdW-DF2": [-4.9, -1.9, 0.2], "r²SCAN+rVV10": [-7.3, -3.8, -1.4], "optB88-vdW": [-5.6, -2.5, -0.3], "RPBE": [-8.0, -4.5, -2.0], "range": [3.1, 2.6, 2.2], "range_without_RPBE": [2.4, 1.9, 1.6]}}, "from_the_gas": {"about": "Of an ideal gas that is trapped at every collision, and then either leaves or takes this step, on 15 sites a nm².", "collisions_per_site_and_s_at_10_Pa": [8400.0, 7600.0, 7000.0], "log10_chance_per_collision": {"rev-vdW-DF2": [-3.0, -3.2, -3.3], "r²SCAN+rVV10": [-2.7, -3.0, -3.2], "optB88-vdW": [-2.7, -3.0, -3.2], "RPBE": [-15.4, -13.5, -12.1], "range": [12.7, 10.5, 8.9], "range_without_RPBE": [0.3, 0.2, 0.1]}}}, "in_rev-vdW-DF2": {"apart": {"Si3H8*": "no bond to the slab", "H*": "H to 1 Si", "SiH3SiHSiH3*": "Si to 1 Si"}, "along_the_path": {"before": {"eV_against_the_top_on_the_structures_mesh": -0.41, "parting_Si5–H7_Å": 1.5, "bonded": "no bond to the slab"}, "top": {"eV_against_the_top_on_the_structures_mesh": 0.0, "parting_Si5–H7_Å": 1.72, "bonded": "Si to 1 Si; H to 1 Si"}, "after": {"eV_against_the_top_on_the_structures_mesh": -0.98, "parting_Si5–H7_Å": 2.77, "bonded": "Si to 1 Si; H to 1 Si"}}, "at_the_top": {"bonds_to_the_slab_Å": {"Si5–Si(l)": [2.84], "H7–Si(l)": [1.71]}, "own_bonds_Å": {"Si1–H2": 1.49, "Si1–H3": 1.5, "Si1–H4": 1.5, "Si1–Si5": 2.36, "Si5–H6": 1.51, "Si5–H7": 1.72, "Si5–Si8": 2.37, "Si8–H9": 1.5, "Si8–H10": 1.5, "Si8–H11": 1.5}, "bader_charge_e": -0.31, "bader_charges_e": {"Si1": 1.92, "Si5": 0.91, "Si8": 1.92}, "work_function_eV": {"the_layer_alone": 4.92, "with_it": 4.89}, "wavenumbers_cm-1": "256i 52 66 80 86 114 140 166 210 256 362 431 451 485 487 514 576 669 789 814 835 883 896 898 909 1271 2031 2069 2095 2106 2137 2142 2149", "structure_Å": "Si1 0.00 0.00 3.08; H2 1.47 -0.26 3.03; H3 -0.33 0.68 4.37; H4 -0.35 0.94 1.96; Si5 -1.27 -1.98 2.86; H6 -2.14 -2.07 4.09; H7 -2.58 -1.17 2.09; Si8 0.06 -3.93 3.08; H9 -0.48 -4.77 4.20; H10 1.47 -3.53 3.41; H11 0.12 -4.77 1.84; Si(l) -0.95 -2.15 0.04; Si(l) -3.29 -0.25 0.84"}}, "notes": ["Si3H8* is bound differently on the clean face (Si to 1 Si and 2 Ta; H to 1 Ta (×2)), so the two faces' values are of unlike states.", "Si3H8* is taken as it lands from the gas, with no full bond from its Si to the slab. A form with one may be much lower, and may be the one in which it lands on another face.", "The two faces' tops are bound in unlike ways, so their difference includes a change of path.", "In RPBE the reactant lies above the free molecule at this structure, so barriers and rates from that state mean little there."], "doubts": ["Some of these results are doubtful; see the notes after them."], "notes_on_the_results": {"doubts": ["In rev-vdW-DF2 3 of 4 starts of Si3H8* on the clean face didn't stay as they were. The lowest of those became SiH3SiH2* + SiH2* + H*, 0.81 eV below the given state, which may be short-lived.", "On PET-MAD 12 of 48 starts of Si3H8* on the clean face broke up, so it may split as it lands. Its state is only the lowest that stayed whole.", "In rev-vdW-DF2 1 of 5 starts of SiH3SiHSiH3* on the clean face didn't stay as they were. The lowest of those became SiH3SiH* + SiH3*, 0.28 eV below the given state, which may be short-lived."]}, "run_times": ["a search for a fragment's layers with the learned potential PET-MAD (120 atoms): 3,167 s on 16 vCPUs (AMD EPYC).", "anneals by molecular dynamics, and relaxations with a learned potential, and not DFT (105 atoms): 94 s on one shared H100.", "relaxations with a learned potential, and not DFT (105 atoms): 2 s on one shared H100.", "rev-vdW-DF2 relaxation of a slab in our DFT code, 4 runs (105 atoms): 73 to 184 s each on 16 vCPUs (AMD EPYC).", "rev-vdW-DF2 single point on a slab in our DFT code, with a search for lower electronic states, 4 runs (105 to 116 atoms): 32 to 478 s each on 16 vCPUs (AMD EPYC).", "a search for a fragment's poses with the learned potential PET-MAD (116 atoms): 880 s on 16 vCPUs (Intel Xeon).", "a search for a step's saddles with the learned potential PET-MAD (116 atoms): 1,680 s on 16 vCPUs (AMD EPYC).", "rev-vdW-DF2 search for a saddle and its ends in our DFT code, with the learned potential PET-MAD choosing the steps (116 atoms): 1,957 s on 16 vCPUs (Intel Xeon).", "r²SCAN+rVV10 single point on a slab in our DFT code, with a search for lower electronic states, 2 runs (105 to 116 atoms): 334 to 628 s each on 16 vCPUs (Intel Xeon).", "optB88-vdW single point on a slab in our DFT code, with a search for lower electronic states, 2 runs (105 to 116 atoms): 74 to 121 s each on 16 vCPUs (AMD EPYC, Intel Xeon).", "RPBE single point on a slab in our DFT code, with a search for lower electronic states, 2 runs (105 to 116 atoms): 79 to 124 s each on 16 vCPUs (AMD EPYC, Intel Xeon).", "rev-vdW-DF2 force constants of an adsorbate by finite differences in our DFT code, 2 runs (116 atoms): 546 to 867 s each on 16 vCPUs (AMD EPYC)."]}